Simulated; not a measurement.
{"step": "Mo(N(CH3)2)2N* + H* → Mo(N(CH3)2)N* + HN(CH3)2*", "face": "β-Mo₂N(001)", "about": "Part of a network of reactions for the thermal atomic layer deposition of Mo2N on itself. The slab was cut from the crystal at rev-vdW-DF2's lattice (a = 4.244, c = 7.987 Å), and is 10.3 Å thick, with its lowest 67% of atoms held and Mo and N outermost. In rev-vdW-DF2 it had the lowest surface energy of 12 endings with the film's own formula, of 8 low-index faces that aren't polar, each in its smallest cell. In rev-vdW-DF2's tests of this slab with Cl, CO and an adatom, a finer k-mesh than the energies' moved an energy of adsorption by up to 0.03 eV (1.3%), a wider cell (where the site was the same) by 0.01 eV (0.4%), and more held layers by 0.01 eV (0.6%), where the percentages are of those energies' mean size. In rev-vdW-DF2 3.5% of the bulk crystal's phonon modes are imaginary, down to 125i cm⁻¹, so it may distort, though this slab didn't. By that functional's static energies this ending would take up more N wherever the film is stable, so a lone fragment here binds to a face that would probably be partly covered. Vibrations are taken on a rigid slab, so by the reduced mass the stretch of a bond to one of its N, other than H's, can be a quarter or more too low. The film is taken to be this form of the crystal, though it may grow in another, or be amorphous.", "method": "Plane-wave PAW DFT in our DFT code. rev-vdW-DF2 made the structures and vibrations, from starts that learned potentials proposed, and r²SCAN+rVV10, optB88-vdW and RPBE are single points on those structures. optB88-vdW is close kin to rev-vdW-DF2, so their agreement shows little, and RPBE has no dispersion, so it binds large fragments too weakly. A star marks what is adsorbed. Each fragment is alone in its cell on a clean face, where a film that grows is crowded and rough. Energies are electronic, with no zero-point energy unless they say so. The slab is Mo72N36, with its lowest 72 atoms held, in a cell of 1.08 nm² by 27.5 Å, with a dipole correction. Its k-mesh is 2×2 shifted for structures and 3×3 shifted for energies, which are extrapolated from a Gaussian smearing of 0.2 eV. Each energy had a search for lower electronic states. rev-vdW-DF2's also tested for a magnet, and the other methods have spin only where it found one. Wavenumbers are with the slab held still, so by the reduced mass the stretch of a bond to one of its atoms is too low, by up to about half where that atom is much the lighter. Reactants and products are each at their lowest found, and apart, from runs that aren't among those timed here. Atoms count as bonded within 1.22 times the sum of their covalent radii plus 0.1 Å, and hollows of different stacking aren't told apart.", "search": "The learned potential PET-MAD began 18 scans and 40 guesses with the bonds half made, and refined the lowest. Another learned potential climbed from 32 copies of the lowest tops. DFT tried 2 of the lowest paths, and a lower one may exist. Moves between sites and conformers are taken to be faster than the step. One calculator jumped between all these structures, which is the likely cause of any warning on its trajectory's energy.", "known_errors": ["Against 15 barriers of small molecules on Ru, Rh, Ir and NiAl, derived from measurements (three are those of functionals that match molecular beams, one of them RPBE), the mean absolute error was 0.41 eV (46% of the mean size) in rev-vdW-DF2, 0.50 (55%) in r²SCAN+rVV10, 0.35 (39%) in optB88-vdW and 0.16 (18%) in RPBE. On average rev-vdW-DF2 put the 7 from the gas 0.56 eV (77%) too low, the 5 splittings on the surface 0.29 eV (31%) too low and the 3 recombinations 0.28 eV (22%) too high. In rev-vdW-DF2, 29 differences between them of over 0.2 eV (0.87 on average) were 58% off, and 86% had the right sign. So rev-vdW-DF2 missed our pass mark (0.2 eV and 25%, with differences under 50% off and 85% right in sign). RPBE met it. Trends between faces are barely tested. No measured case had a halogen, a precursor or a large ligand, or was on Mo or a silicide.", "In all 26 whole reactions that were checked against tabulated enthalpies (of metal halides, carbonyls and RuO₄), all four methods put the way from the gaseous precursor to the film too far uphill, by a mean 1.6 to 1.9 eV a molecule (47% to 57% of the mean size). Their spread doesn't show this error, and how it's shared among the steps is unknown.", "A random 162 steps were searched again on PET-MAD alone, about three times as hard and from another seed. In rev-vdW-DF2 its top was over 0.1 eV lower (about 14% of a typical barrier) in 24, and that much higher in 11. Only 10 of the lower ones were converged saddles that lead to the products, and those were at most 0.5 eV lower.", "As a test of the program alone, VASP made r²SCAN+rVV10 single points on the same structures for 1099 steps of smaller fragments without spin. Its barriers differed from our DFT code's by a mean 0.004 eV (0.6% of their mean size), and by at most 0.03."], "outcome": "The top is a saddle that was converged on DFT's forces, with a negative curvature along its mode. DFT relaxations from its two sides gave the structures before and after it. Those could stop at 0.05 eV/Å, so either may be a shelf and no true minimum. It's the highest point of a path of several stages, not all of which DFT followed.", "top_above_the_reactants_eV": {"rev-vdW-DF2": 1.54, "r²SCAN+rVV10": 1.64, "optB88-vdW": 1.54, "RPBE": 1.5, "range": "0.14 eV, 9% of their mean size (0.10 eV without RPBE)"}, "reaction_energy_eV": {"rev-vdW-DF2": 0.75, "r²SCAN+rVV10": 0.75, "optB88-vdW": 0.71, "RPBE": 0.43, "range": "0.32 eV, 48% of their mean size (0.04 eV without RPBE)", "signs": "agree"}, "rates": {"about": "By transition-state theory, at kT/h over the highest in free energy of the top and the two sides, with no tunnelling, diffusion or count of equivalent paths. Where two fragments meet, a constant is per site, and is to be multiplied by both coverages. The adsorbate's atoms vibrate harmonically on a rigid slab, with imaginary modes and those under 50 cm⁻¹ raised to that, which understates the entropy of what is loosely bound.", "°C": [200, 300, 400], "forward": {"rev-vdW-DF2_zero_point_change_to_the_top_eV": 0.03, "rev-vdW-DF2_prefactor_over_the_top_at_300_°C_per_s": "1.2e+13", "log10_rate_constant_per_s": {"rev-vdW-DF2": [-3.6, -0.7, 1.4], "r²SCAN+rVV10": [-4.6, -1.5, 0.7], "optB88-vdW": [-3.6, -0.7, 1.4], "RPBE": [-3.2, -0.3, 1.7], "range": [1.4, 1.2, 1.0], "range_without_RPBE": [1.0, 0.8, 0.7]}}, "backward": {"rev-vdW-DF2_zero_point_change_to_the_top_eV": -0.16, "rev-vdW-DF2_prefactor_over_the_top_at_300_°C_per_s": "1.3e+12", "log10_rate_constant_per_s": {"rev-vdW-DF2": [5.4, 6.6, 7.4], "r²SCAN+rVV10": [4.4, 5.7, 6.7], "optB88-vdW": [5.1, 6.3, 7.2], "RPBE": [2.5, 4.2, 5.4], "range": [2.9, 2.4, 2.0], "range_without_RPBE": [1.0, 0.9, 0.7]}}}, "in_rev-vdW-DF2": {"apart": {"Mo(N(CH3)2)2N*": "Mo to 4 Mo; N to 1 Mo (×3)", "H*": "H to 4 Mo", "Mo(N(CH3)2)N*": "Mo to 4 Mo; N to 1 Mo (×2)", "HN(CH3)2*": "N to 1 Mo"}, "along_the_path": {"before": {"eV_against_the_top_on_the_structures_mesh": -1.48, "parting_Mo1–N6_Å": 2.12, "forming_N6–H21_Å": 3.01, "bonded": "Mo to 4 Mo; N to 1 Mo (×3); H to 4 Mo"}, "top": {"eV_against_the_top_on_the_structures_mesh": 0.0, "parting_Mo1–N6_Å": 2.19, "forming_N6–H21_Å": 1.35, "bonded": "Mo to 4 Mo; N to 1 Mo (×3); H to 1 Mo"}, "after": {"eV_against_the_top_on_the_structures_mesh": -0.35, "parting_Mo1–N6_Å": 2.27, "forming_N6–H21_Å": 1.04, "bonded": "Mo to 4 Mo; N to 1 Mo (×2)"}}, "at_the_top": {"bonds_to_the_slab_Å": {"Mo1–Mo(s)": [2.73, 2.84, 2.86, 3.1], "N6–Mo(s)": [2.41], "N15–Mo(s)": [2.2], "N20–Mo(s)": [2.04], "H21–Mo(s)": [1.87]}, "own_bonds_Å": {"Mo1–N6": 2.19, "C2–N6": 1.48, "N6–C7": 1.49, "Mo1–N15": 2.12, "C11–N15": 1.47, "N15–C16": 1.47, "Mo1–N20": 1.73, "N6–H21": 1.35}, "bader_charge_e": -0.68, "bader_charges_e": {"Mo1": 1.14, "C2": 0.27, "N6": -1.02, "C7": 0.29, "C11": 0.3, "N15": -1.1, "C16": 0.29, "N20": -0.96}, "work_function_eV": {"clean": 4.15, "with_it": 3.31}, "d_band_centre_of_the_bonded_atoms_when_clean_eV": -0.3, "largest_move_of_a_slab_atom_Å": 0.14, "wavenumbers_cm-1": "1088i 83 92 99 108 144 151 161 180 188 196 235 242 255 269 286 292 305 326 413 448 455 495 512 862 870 878 911 1001 1014 1065 1075 1106 1113 1121 1124 1193 1198 1374 1375 1397 1400 1412 1416 1420 1421 1432 1435 1435 1440 1570 2832 2867 2892 2904 2907 2915 2963 2967 2992 3006 3020 3032", "structure_Å": "Mo1 0.00 0.00 1.76; C2 -0.48 2.72 2.96; H3 0.48 2.91 2.46; H4 -1.03 3.68 3.03; H5 -0.30 2.35 3.98; N6 -1.27 1.72 2.21; C7 -2.50 1.38 2.96; H8 -3.10 0.68 2.38; H9 -2.22 0.90 3.91; H10 -3.09 2.30 3.16; C11 1.53 -2.50 2.75; H12 2.48 -3.08 2.71; H13 0.73 -3.08 2.28; H14 1.27 -2.33 3.81; N15 1.71 -1.22 2.04; C16 2.77 -0.47 2.73; H17 3.76 -0.96 2.59; H18 2.57 -0.42 3.82; H19 2.86 0.55 2.34; N20 -1.21 -1.24 1.78; H21 -1.86 2.55 1.31; Mo(s) -1.27 -1.34 -0.26; Mo(s) 1.68 1.59 -0.31; Mo(s) -1.23 1.65 -0.20; Mo(s) 1.69 -1.27 -0.16"}}, "run_times": ["a search for a fragment's poses with the learned potential PET-MAD (128 atoms): 1,356 s on 16 vCPUs (Intel Xeon).", "a search for a step's saddles with the learned potential PET-MAD (129 atoms): 2,116 s on 16 vCPUs (AMD EPYC).", "rev-vdW-DF2 search for a saddle and its ends in our DFT code, with the learned potential PET-MAD choosing the steps (129 atoms): 1,619 s on 16 vCPUs (AMD EPYC).", "rev-vdW-DF2 relaxation of a slab in our DFT code (108 atoms): 56 s on 16 vCPUs (AMD EPYC).", "rev-vdW-DF2 single point on a slab in our DFT code, with a search for lower electronic states, 3 runs (108 to 129 atoms): 31 to 1,669 s each on 16 vCPUs (AMD EPYC, Intel Xeon).", "r²SCAN+rVV10 single point on a slab in our DFT code, with a search for lower electronic states, 2 runs (108 to 129 atoms): 217 to 227 s each on 16 vCPUs (AMD EPYC).", "optB88-vdW single point on a slab in our DFT code, with a search for lower electronic states, 2 runs (108 to 129 atoms): 95 to 111 s each on 16 vCPUs (Intel Xeon).", "RPBE single point on a slab in our DFT code, with a search for lower electronic states, 2 runs (108 to 129 atoms): 122 to 131 s each on 16 vCPUs (Intel Xeon).", "searches for saddles and their ends with a learned potential, and not DFT (129 atoms): 33 s on one shared H100.", "rev-vdW-DF2 force constants of an adsorbate by finite differences in our DFT code, 4 runs (129 atoms): 650 to 2,789 s each on 16 vCPUs (AMD EPYC, Intel Xeon)."]}